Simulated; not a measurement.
{"formula": "Y6NiI10", "space_group": "P-1", "property": "refractive index and optical absorption", "method": {"name": "r²SCAN+rVV10 by independent particles, moved to HSE06's gap, without excitons, local fields, phonons or spin–orbit coupling", "program": "dft", "known_error": "In our tests on 54 crystals with direct gaps over 1.2 eV, it missed the refractive index measured below the gap by 3% on average, while Abbe numbers were about a quarter too high, and absorption near the edge was often only half the measured."}, "notes": ["If p, d or f levels of I form a band edge, spin–orbit coupling mixes them, which can brighten a weak or forbidden transition, though not one that parity forbids.", "The onsets share the error of HSE06's gap. In our tests on eight compounds of Cr, Fe, Co or Ni without moments, HSE06's gap was always wider than the measured one, by 0.5 to 2.3 eV, about as much as it lay above plain r²SCAN's.", "Coordinates of k are in the reciprocal axes of the conventional cell."], "caution": "Some of these results are doubtful; see the notes after them.", "structure": {"cell": {"a": 7.572, "b": 9.507, "c": 9.516, "alpha": 107.5, "beta": 97.12, "gamma": 105.09}, "sites": [["Y", "2i", 0.0284, 0.7153, 0.9142], ["Y", "2i", 0.1125, 0.0387, 0.7597], ["Y", "2i", 0.3475, 0.1246, 0.1645], ["Ni", "1a", 0, 0, 0], ["I", "2i", 0.0875, 0.3737, 0.8141], ["I", "2i", 0.2157, 0.7342, 0.6438], ["I", "2i", 0.2688, 0.0907, 0.4683], ["I", "2i", 0.3632, 0.4612, 0.2773], ["I", "2i", 0.4516, 0.8101, 0.0948]], "relaxed_in": "r²SCAN+rVV10", "starting_structure": "a measured one from the Crystallography Open Database"}, "values": {"refractive_index_at_long_wavelengths": 2.74, "electronic_permittivity": 7.49, "refractive_index_at_589_nm": 2.16, "refractive_index_at_589_nm_by_polarisation": {"at 49° from a": 1.96, "at 41° from a": 2.21, "at 32° from b": 2.3}, "birefringence_at_long_wavelengths": 0.127, "birefringence_at_589_nm": 0.338, "abbe_number": null, "onset_of_direct_absorption_at_1_per_μm_eV": 0.99, "onset_above_band_gap_eV": 0.12, "onset_of_direct_absorption_at_10_per_μm_eV": 1.18, "direct_absorption_at_589_nm_per_μm": 1.6, "efficiency_of_an_ideal_solar_cell_0.5_μm_thick_by_direct_absorption_percent": 25.5}, "ground_state": {"method": "r²SCAN+rVV10", "program": "dft", "energy_above_hull_meV_per_atom": 0, "magnetic_order": "none"}, "notes_on_the_results": {"notes": ["Every transition is moved up by 0.28 eV, which makes the least direct gap 0.98 eV, as in HSE06. The band gap in HSE06 is 0.87 eV, and without phonons nothing is absorbed between the two.", "The transition across r²SCAN+rVV10's least direct gap, at the zone-boundary point k = (0.5, −0.5, 0), is weak: its Kane energy 2|p|²/m is 0.28 eV, as a mean over polarisations. No transition at that point up to 3.0 eV higher has a mean Kane energy of 1 eV.", "The polarisations' onsets lie close together: their spread, from where one reaches 1 per μm to where all do, is 0.05 eV.", "Up to 8 eV, the mean ε₂, smoothed by 0.1 eV, has peaks of 7.0 at 1.3 eV, 2.2 at 2.6 eV, 5.2 at 4.5 eV and 6.4 at 7.1 eV.", "Light of 589 nm lies above the direct gap, so the index there is the real part of a complex one, which we haven't tested and which can change fast with the wavelength. The mean index rises by 0.5229 from 656 to 486 nm, for an Abbe number of 2.2, which doesn't count, since the crystal absorbs at or near those wavelengths.", "Sunlight (AM1.5G) offers 52.1 mA/cm² above the band gap of 0.87 eV, of which a film 500 nm thick on a mirror, with no reflection at its front, absorbs 47.6 by direct transitions. With only the radiative loss of a perfect absorber with that gap, a film's efficiency would be 25.5%.", "The remaining notes are on the crystal's structure and ground state.", "At its size, the gap in r²SCAN+rVV10 is typically 20 to 40% too narrow, by our tests, and can be under half the real one."]}, "run_times": {"this_property": ["HSE06 single point with band energies (17 atoms, 18 k-points, bands at 7 k-points): 46 s on 32 vCPUs (AMD EPYC).", "HSE06 single point (17 atoms, 18 k-points): 2.3 min on 32 vCPUs (AMD EPYC).", "r²SCAN+rVV10 single point with independent-particle optics (17 atoms, 60 k-points, 266 bands, k·p interpolation between the k-points): 91 s on 16 vCPUs (AMD EPYC).", "r²SCAN+rVV10 single point with independent-particle optics (17 atoms, 60 k-points, 1 k-point for the optics, 64 empty bands): 55 s on 16 vCPUs (AMD EPYC).", "Together these used 2.3 vCPU-hours."]}}